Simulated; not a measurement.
{"formula": "K2LiSbS4", "space_group": "I-42m", "property": "band gap", "method": {"name": "HSE06, without phonons or spin–orbit coupling, but for the values that name the coupling", "program": "dft", "known_error": "In our tests on 150 semiconductors to which it gave 1 to 4 eV, HSE06 missed the measured gap by 0.3 eV on average, and was up to about 1 eV too narrow in ionic ones."}, "notes": ["HSE06's band edges were sought on its k-mesh, at points where the ground state's bands lie at or near their edges, and where its own levels pointed to a narrower gap. So a place that symmetry doesn't fix is usually taken from those bands, and is only rough.", "The change that spin–orbit coupling makes to the gap is from HSE06 made self-consistent with it.", "Coordinates of k are in the reciprocal axes of the conventional cell."], "structure": {"cell": {"a": 7.709, "c": 6.563}, "sites": [["K", "4c", 0, 0.5, 0], ["Li", "2a", 0, 0, 0], ["Sb", "2b", 0, 0, 0.5], ["S", "8i", 0.1673, 0.1673, 0.2739]], "relaxed_in": "r²SCAN+rVV10", "starting_structure": "a calculated one from the Alexandria database"}, "values": {"band_gap_eV": 3.5, "gap_type": "indirect, but nearly direct", "valence_top_at": "near k = (0.13, 0.13, 0)", "conduction_bottom_at": "zone-boundary point k = (1, 0, 0)", "least_direct_gap_eV": 3.53, "least_direct_gap_at": "zone-boundary point k = (1, 0, 0)", "band_gap_with_spin_orbit_eV": 3.48, "gap_type_with_spin_orbit": "indirect", "least_direct_gap_with_spin_orbit_eV": 3.52}, "ground_state": {"method": "r²SCAN+rVV10", "program": "dft", "energy_above_hull_meV_per_atom": 8, "band_gap_eV": 2.77, "band_gap_with_spin_orbit_eV": 2.76, "magnetic_order": "none"}, "run_times": {"this_property": ["HSE06 single point with band energies, 2 runs (8 atoms): 6 s (3×3×3 k-mesh, bands at 2 k-points) and 14 s (45 k-points, bands at 6 k-points) on 16 vCPUs.", "HSE06+SOC single point with band energies (8 atoms, 3×3×3 k-mesh, bands at 2 k-points): 29 s on 16 vCPUs (AMD EPYC).", "Together these used 13 vCPU-minutes."]}}